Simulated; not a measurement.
{"formula": "SrSeO3", "space_group": "P2_1/m", "property": "point defect", "of": {"defect": "N on O's site", "site": ["O", "2e", 0.8275, 0.25, 0.8899]}, "method": {"name": "HSE06 supercell at one k-point, with the atoms held where r²SCAN left them after a search in PBEsol, and corrected for its size", "program": "VASP 6.6.1, with our DFT code for the band gap and the permittivities, and pydefect 0.10.1 for the correction", "known_error": "Only two deep acceptors' levels were checked, which were 0.06 and 0.13 eV deeper than measured."}, "notes": ["Charges from +1 to −1 were calculated, in a supercell of 60 atoms whose images lie 10.5 Å apart. There, at one mean-value k-point, away from Γ, VASP relaxed eleven defect structures with PBEsol, and then, with r²SCAN, the best at each charge that the defect held. A relaxation stops, often at its first step in the second functional, once it is predicted to gain under 4 meV more in the first or 8 meV in the second, and that gain is counted. One that runs out of steps may have up to 50 meV left. The size correction (after Kumagai and Oba) uses a static permittivity of 7.7 to 18.5 by axis. Of two sites it is on the one that is lowest at a charge of −1, by 0.04 eV in PBEsol. Its other charges were started only there, and on another site its levels may differ.", "Only the nearest neighbours are listed, so longer bonds may be left out.", "The remaining notes are on the crystal's structure and ground state.", "The gap in r²SCAN is typically 20 to 30% too narrow, by our tests."], "caution": "Some of these results are doubtful; see the notes after them.", "structure": {"cell": {"a": 4.469, "b": 5.476, "c": 6.55, "beta": 107.23}, "sites": [["Sr", "2e", 0.1563, 0.25, 0.2997], ["Se", "2e", 0.4326, 0.25, 0.8422], ["O", "2e", 0.8275, 0.25, 0.8899], ["O", "4f", 0.3222, 0.0103, 0.6708]], "relaxed_in": "r²SCAN", "starting_structure": "a measured one from the Crystallography Open Database"}, "values": {"host_band_gap_eV": 5.15, "stable_charges": [1, 0, -1], "transition_levels": [{"charges": "+1/0", "above_valence_band_eV": 1.81, "below_conduction_band_eV": 3.34}, {"charges": "0/-1", "above_valence_band_eV": 2.1, "below_conduction_band_eV": 3.05}]}, "ground_state": {"method": "r²SCAN", "program": "our DFT code", "energy_above_hull_meV_per_atom": 0, "magnetic_order": "none"}, "notes_on_the_results": {"notes": ["VASP then ran HSE06 on three of the defect's structures and on the perfect cell, with the atoms held. Those are the states that were stable in r²SCAN or might become so, and the hybrid hasn't tested any other charge. The valence-band top is the perfect cell's highest level, moved by r²SCAN's step from its k-point to the true top, and the gap of 5.1 eV is HSE06's by our DFT code.", "As the Fermi level rises through the gap, the defect's charge goes from +1 to 0, then −1. (+1/0) lies 1.81 eV above the valence-band top and 3.34 eV below the conduction-band bottom. (0/−1) lies 2.10 eV above the valence-band top and 3.05 eV below the conduction-band bottom.", "Counting from the valence-band top, the study from r²SCAN's energies, in the same gap, has (+1/0) at 1.48 eV; (0/−1) at 2.04 eV.", "At a charge of −1, it has 1 Se at 1.70 Å, where O had 1 Se at 1.70 Å. At a charge of 0, with one unpaired electron and 73% of the atoms' spin on one N, it has 1 Se at 1.71 Å, where O had 1 Se at 1.70 Å. At a charge of +1, it has 2 Se at 1.76 to 1.87 Å and 1 Sr at 2.61 Å, where O had 1 Se at 1.70 Å and 1 Sr at 2.65 Å, and lies 0.7 Å off the site, and one O atom has moved 1.1 Å towards the defect's site.", "HSE06 often makes so wide a gap too narrow, by a few tenths of an eV or, in the widest, by over 2 eV, so levels may lie further from one edge or both than is given, and one just inside the true gap may be missed."]}, "run_times": {"this_property": ["Our DFT code, r²SCAN single point (10 atoms, 60 k-points): 7 s on 4 vCPUs (AMD EPYC).", "Our DFT code, HSE06 single point with band energies (10 atoms, 36 k-points, bands at 2 k-points): 23 s on 16 vCPUs (AMD EPYC).", "Our DFT code, r²SCAN single point with band energies (10 atoms, 144 k-points, bands at 4 k-points): 6 s on 4 vCPUs (AMD EPYC).", "Our DFT code, r²SCAN DFPT Γ-point phonons, permittivity and Born charges with their ground state (10 atoms, 60 k-points, further k-points of its own for the field's response): 18 s on 16 vCPUs (AMD EPYC).", "pydefect, finite-size charge corrections, 12 runs: 2 to 3 s each on 4 vCPUs (Intel Xeon), summing to 26 s.", "Its runs, timed or not, include those on the perfect crystal, and the semilocal search for the defect's structures."]}}